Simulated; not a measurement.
{"formula": "RbTl2MoCl8", "space_group": "P2/m", "property": "band gap", "method": {"name": "HSE06, without phonons or spin–orbit coupling", "program": "dft", "known_error": "In our one test on a magnet of a 4d or 5d metal HSE06's gap was about 2 eV wider than the measured one, and in 44 magnetic insulators of 3d metals it missed by 0.7 eV on average."}, "notes": ["Whether the gap is direct is judged in the zone of the magnetic cell, which is twice as large as the crystal's primitive cell and folds its bands.", "Spin–orbit coupling, which is left out, may narrow or close this gap.", "In our tests on 202 insulators with thallium, it took 0.15 eV off the gap in the median, and up to 1.0.", "An atomic sphere holds only a third to three quarters of a 4d or 5d ion's spin.", "The remaining notes are on the crystal's structure and ground state.", "r²SCAN+U+rVV10 can choose the wrong magnetic order, or give one to a crystal that really has none."], "caution": "The crystal's structure or ground state is in some doubt; see the notes after the results.", "structure": {"cell": {"a": 5.891, "b": 8.941, "c": 6.958, "beta": 113.23}, "sites": [["Rb", "1a", 0, 0, 0], ["Tl", "2k", 0, 0.2491, 0.5], ["Mo", "1b", 0, 0.5, 0], ["Cl", "2m", 0.2972, 0, 0.6894], ["Cl", "2n", 0.2405, 0.5, 0.7866], ["Cl", "4o", 0.2585, 0.3065, 0.2325]], "relaxed_in": "r²SCAN+U+rVV10 (U = 2.7 eV on Mo)", "starting_structure": "a calculated one from the Alexandria database"}, "values": {"band_gap_eV": 0.62, "gap_type": "indirect", "least_direct_gap_eV": 0.72, "band_gap_with_spin_orbit_eV": null, "sizes_of_the_largest_moments_within_atomic_spheres_μB": {"Mo": 1.76, "Tl": 0.19}}, "ground_state": {"method": "r²SCAN+U+rVV10", "program": "dft", "energy_above_hull_meV_per_atom": 97, "band_gap_eV": 0.29, "band_gap_with_spin_orbit_eV": 0.29, "magnetic_order": "antiferromagnetic"}, "notes_on_the_results": {"notes": ["HSE06 with spin–orbit coupling isn't set up here for magnets. The change that the coupling makes in r²SCAN+U+rVV10 would leave a gap of 0.62 eV, but what it does to this partly filled shell there needn't hold in HSE06.", "The remaining notes are on the crystal's structure and ground state.", "The gap in r²SCAN+U+rVV10 may be too narrow, but a U on Mo or W can also open a gap in a crystal that is really a metal."]}, "run_times": {"this_property": ["HSE06 single point with band energies, 3 runs (24 atoms, 12 k-points, bands at 8 k-points, spin-polarised): 70 s to 2.6 min each on 32 vCPUs (Intel Xeon), summing to 5.0 min.", "PBEsol+U single point, 6 runs (24 atoms, 9 k-points, spin-polarised): 21 to 32 s each on 4 vCPUs (Intel Xeon), summing to 2.7 min.", "PBEsol+U search for the lowest filling of the orbitals (24 atoms, 9 k-points, spin-polarised, light settings): 19 s on 4 vCPUs (Intel Xeon).", "Together these used 2.9 vCPU-hours."]}}